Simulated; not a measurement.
{"formula": "Sr2V2O7", "space_group": "C2/m", "property": "lattice thermal conductivity", "of": {"temperature_K": 300}, "method": {"name": "the phonons' Boltzmann equation with three-phonon, four-phonon and isotope scattering, and wave-like tunnelling between branches, on forces from r²SCAN", "program": "The DFT code, and phono3py 4.13, with our own scripts for the force constants, the four-phonon rates and the isotopes' scattering", "known_error": "In our test of r²SCAN near 300 K on 44 crystals that are bonded in three dimensions, it lay typically 13% above single crystals' measured values and 50% above polycrystals', and one in ten was off by a factor of 2. Our first tests had four-phonon rates from the quartic constants alone. With this record's method, on r²SCAN's or r²SCAN+rVV10's forces from the DFT code, 68 crystals' conductivities near 300 K lay a median of 12% above their measured values, and missed them by a factor of 1.3 on average. Most of those have no molecular ion."}, "notes": ["The crystal is taken as perfectly ordered, and any mixing of its elements on one kind of site, as in a solid solution, would usually lower the conductivity, and greatly if their masses differ widely.", "The conductivity is a mean over directions, for the perfect lattice as it is at 0 K, whether or not that survives to this temperature.", "The force constants were fitted to the forces in 128 randomly displaced supercells, with Born charges found by perturbation theory with r²SCAN.", "The strongest bonds set the cubic forces' share, which says little of a loosely held atom.", "The carriers' medians are weighted by the heat that each mode carries, and that of the free path needn't be the product of the other two. These medians follow whichever modes still carry the heat, so more scattering can raise them.", "Branches are counted from the lowest at each wavevector.", "The phonons' mesh has 770 wavevectors, and a listed mode's share of the heat is that of all its equivalent wavevectors together. The modes nearest Γ also stand for the longer waves that the mesh misses, so their shares, and those of the lowest frequencies, depend on the mesh.", "Tunnelling between branches is in the conductivity, and is left out of the shares of the heat and of the medians.", "The grains' walls are taken to scatter every phonon. The values by axis within one grain have the bulk crystal's tunnelling.", "An element's sites are numbered in the order in which the structure lists them.", "Wavevectors q are in the reciprocal axes of the conventional cell. After ≡ comes the shortest equivalent one.", "The remaining notes are on the crystal's structure and ground state.", "In our tests on thirteen oxides of pentavalent V, the gap in r²SCAN was from 13% narrower than the measured one to 30% wider, and more often wider."], "caution": "The crystal's structure or ground state is in some doubt; see the notes after the results.", "structure": {"cell": {"a": 7.604, "b": 9.711, "c": 4.994, "beta": 101.29}, "sites": [["Sr", "4g", 0, 0.3012, 0], ["V", "4i", 0.2186, 0, 0.4168], ["O", "2c", 0, 0, 0.5], ["O", "4i", 0.3717, 0, 0.7096], ["O", "8j", 0.2408, 0.143, 0.2331]], "relaxed_in": "r²SCAN", "starting_structure": "a calculated one from the Alexandria database"}, "values": {"conductivity_W_per_m_K": 2.9, "conductivity_by_axis_W_per_m_K": {"a": 4.0, "b": 2.1, "c": 2.5}, "principal_conductivities_W_per_m_K": [2.1, 2.5, 4.0], "isotopically_pure_conductivity_W_per_m_K": 2.9, "conductivity_in_100_nm_grains_W_per_m_K": 2.4, "conductivity_by_axis_within_one_100_nm_grain_W_per_m_K": {"a": 3.5, "b": 1.8, "c": 2.1}, "frequency_below_which_heat_is_carried_in_100_nm_grains_cm-1": {"50%": 64, "90%": 205}, "percent_of_heat_by_the_lowest_three_branches_in_100_nm_grains": 62, "lattice_thermal_diffusivity_mm2_per_s": 1.5, "isochoric_heat_capacity_MJ_per_m3_K": 1.91, "heat_carriers": {"median_free_path_nm": 8.3, "median_speed_km_per_s": 2.8, "median_lifetime_ps": 3.1, "percent_of_heat_capacity_that_carries_half_the_heat": 2.6}, "frequency_below_which_heat_is_carried_cm-1": {"50%": 58, "90%": 173}, "percent_of_heat_by_frequency_cm-1": {"0 to 50": 42, "50 to 100": 32, "100 to 150": 13, "150 to 200": 4, "200 to 250": 2, "250 to 300": 0, "300 to 350": 2, "350 to 400": 1, "over 400": 4}, "percent_of_heat_by_branch": {"1": 22, "2": 30, "3": 15, "4": 4, "5": 3, "6": 4, "7 to 33": 22}, "modes_that_carry_the_most_heat": [{"branch": 2, "at": "q = (0, 1/5, 1/11)", "equivalent_wavevectors": 4, "frequency_cm-1": 25, "speed_km_per_s": 4.8, "lifetime_ps": 12, "percent_of_heat": 2.0}, {"branch": 2, "at": "q = (1/7, 1/5, 0)", "equivalent_wavevectors": 4, "frequency_cm-1": 32, "speed_km_per_s": 4.7, "lifetime_ps": 11, "percent_of_heat": 1.8}, {"branch": 2, "at": "q = (0, 0, 1/11)", "equivalent_wavevectors": 2, "frequency_cm-1": 21, "speed_km_per_s": 4.1, "lifetime_ps": 25, "percent_of_heat": 1.7}, {"branch": 3, "at": "q = (1/7, 0, 0)", "equivalent_wavevectors": 2, "frequency_cm-1": 39, "speed_km_per_s": 6.0, "lifetime_ps": 11, "percent_of_heat": 1.6}, {"branch": 1, "at": "q = (1/7, 0, 0)", "equivalent_wavevectors": 2, "frequency_cm-1": 19, "speed_km_per_s": 3.6, "lifetime_ps": 31, "percent_of_heat": 1.6}, {"branch": 2, "at": "q = (1/7, 0, 0)", "equivalent_wavevectors": 2, "frequency_cm-1": 23, "speed_km_per_s": 3.6, "lifetime_ps": 28, "percent_of_heat": 1.5}, {"branch": 2, "at": "q = (0, 1/5, 0)", "equivalent_wavevectors": 2, "frequency_cm-1": 26, "speed_km_per_s": 3.7, "lifetime_ps": 23, "percent_of_heat": 1.5}, {"branch": 1, "at": "q = (0, 1/5, 1/11)", "equivalent_wavevectors": 4, "frequency_cm-1": 16, "speed_km_per_s": 2.8, "lifetime_ps": 25, "percent_of_heat": 1.5}], "heat_capacity_weighted_anharmonic_linewidth_percent_of_frequency": 3.7, "cubic_forces_at_classical_thermal_displacements_percent_of_harmonic": 15, "four_phonon_percent_of_heat_carrying_phonons_scattering": 10, "tunnelling_percent_of_conductivity": 11}, "ground_state": {"method": "r²SCAN", "program": "dft", "energy_above_hull_meV_per_atom": 26, "magnetic_order": "none"}, "notes_on_the_results": {"notes": ["The isotopes' scattering is by Tamura's formula, with each atom's density of modes from our own sum over 30,303 wavevectors, in place of phono3py's widths.", "The four-phonon rates are our own sum of the golden rule. Beside the quartic constants, their amplitude has the cubic ones in second order, which cancel much of the quartic term where stiff bonds swing.", "Resonances, which the three-phonon rates already count, are subtracted from the four-phonon ones, and a rate that then falls below zero is set to zero.", "The direction of the lowest principal value lies along b.", "The conductivity would be 11% higher without four-phonon scattering, and 2% lower in the relaxation-time approximation.", "Our own correction for the longest sound waves, which phono3py's mesh samples poorly, gives 9% of the conductivity.", "Tunnelling isn't calculated again for the mean values without four-phonon scattering, with one isotope of each element and in grains, but is held at 0.31 W/(m K).", "By the fitted force constants, the lowest optical mode at Γ is 64 cm⁻¹, with 84% of its kinetic energy on Sr and 12% on O; and the lowest mode of the waves that double the cell, at q = (1, 0, 1/2) ≡ (0, 1, 1/2), is 35 cm⁻¹, with 65% of its kinetic energy on Sr and 34% on O (19% on O3). Under 40 cm⁻¹ the fit can be off by tens of cm⁻¹, and can hide a weak instability.", "A separate calculation of its harmonic spectrum, by frozen waves, found no imaginary mode at its own wavevectors.", "The remaining notes are on the crystal's structure and ground state.", "The crystal lies 26 meV per atom above another structure of this formula, in space group P4_1."]}, "run_times": {"this_property": ["Drawing of randomly displaced supercells: 1 s on 4 vCPUs (Intel Xeon).", "r²SCAN single point, 100 runs: from 11 s (33 atoms, 4 k-points) to 40 s (44 atoms, 2×2×2 k-mesh) on 4 vCPUs (AMD EPYC), summing to 39 min.", "r²SCAN single point, 32 runs (55 atoms): from 9 s to 17 s (both of those: 6 k-points) on 16 vCPUs (AMD EPYC), summing to 7.0 min.", "r²SCAN DFPT permittivity and Born charges with their ground state (11 atoms, 48 k-points, further k-points of its own for the field's response): 10 s on 16 vCPUs (AMD EPYC).", "phono3py and our own script, phonon Boltzmann transport with three-phonon scattering and randomly sampled four-phonon processes, after a fit of force constants to given forces (11 atoms, 770 three-phonon q-points): 13 min on 16 vCPUs (Intel Xeon).", "Together these used 8.0 vCPU-hours."]}}